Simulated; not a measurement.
{"formula": "K2PaMoO6", "space_group": "I4/mmm", "property": "refractive index and optical absorption", "method": {"name": "r²SCAN by independent particles, moved to HSE06's gap, without excitons, local fields, phonons or spin–orbit coupling", "program": "dft", "known_error": "We have no test on magnets, and in our tests on 54 other crystals with direct gaps over 1.2 eV, it missed the refractive index measured below the gap by 3% on average."}, "notes": ["Spin–orbit coupling, which is left out, may change the gap and this spectrum.", "The onsets share the error of HSE06's gap. In our one test on a magnet of a 4d or 5d metal HSE06's gap was about 2 eV wider than the measured one, and in 44 magnetic insulators of 3d metals it missed by 0.7 eV on average.", "The remaining notes are on the crystal's structure and ground state.", "Few compounds of Pa have been made, so a missing competing phase is likelier than usual.", "r²SCAN can choose the wrong magnetic order, or give one to a crystal that really has none."], "caution": "Some of these results are doubtful; see the notes after them.", "values": {"refractive_index_at_long_wavelengths": 2.21, "electronic_permittivity": 4.9, "refractive_index_at_589_nm": 2.35, "refractive_index_at_589_nm_by_polarisation": {"across c": 2.41, "along c": 2.24}, "birefringence_at_long_wavelengths": 0.056, "birefringence_at_589_nm": 0.256, "abbe_number": null, "onset_of_direct_absorption_at_1_per_μm_eV": 1.93, "onset_above_band_gap_eV": 0.41, "onset_of_direct_absorption_at_10_per_μm_eV": 2.65, "direct_absorption_at_589_nm_per_μm": 0.97, "efficiency_of_an_ideal_solar_cell_0.5_μm_thick_by_direct_absorption_percent": 16.7}, "structure": {"cell": {"a": 5.874, "c": 8.343}, "sites": [["K", "4d", 0, 0.5, 0.25], ["Pa", "2a", 0, 0, 0], ["Mo", "2b", 0, 0, 0.5], ["O", "4e", 0, 0, 0.2746], ["O", "8h", 0.2562, 0.2562, 0]], "relaxed_in": "r²SCAN", "starting_structure": "a calculated one from the Alexandria database"}, "ground_state": {"method": "r²SCAN", "program": "dft", "energy_above_hull_meV_per_atom": 71, "magnetic_order": "antiferromagnetic"}, "notes_on_the_results": {"notes": ["Every transition is moved up by 1.21 eV, which makes the least direct gap 1.52 eV, as in HSE06. That is also its band gap.", "The transition across r²SCAN's least direct gap is forbidden or nearly so: its Kane energy 2|p|²/m is under 0.01 eV. No transition at that point up to 3.0 eV higher has a mean Kane energy of 1 eV.", "Direct absorption that is under 1 per μm, but can still matter in a thick piece, begins at the least direct gap of 1.52 eV.", "Some polarisation reaches 1 per μm at 1.90 eV, and each has done so by 2.18 eV. But they don't all reach it at once until 2.93 eV. By axis, it is first reached at 1.92 eV across c and 2.01 eV along c.", "Up to 9 eV, the mean ε₂, smoothed by 0.1 eV, has peaks of 3.6 at 2.7 eV, 1.8 at 3.6 eV, 7.3 at 5.4 eV and 3.3 at 8.5 eV.", "Light of 589 nm lies above the direct gap, so the index there is the real part of a complex one, which we haven't tested and which can change fast with the wavelength. The mean index rises by 0.2767 from 656 to 486 nm, for an Abbe number of 4.9, which doesn't count, since the crystal absorbs at or near those wavelengths.", "Sunlight (AM1.5G) offers 28.5 mA/cm² above the band gap of 1.52 eV, of which a film 500 nm thick on a mirror, with no reflection at its front, absorbs 15.1. With only the radiative loss of a perfect absorber with that gap, a film's efficiency would be 16.7%. That is as uncertain as the absorption near the edge.", "The shift exceeds the gap that it corrects, so the strength of the absorption near the edge is uncertain. Where that absorption is strong, the index is uncertain too, even at long wavelengths. In a magnet one shift for all transitions is crude, and those within an ion's own shell, which colour many such crystals, are missing. With Pa, spin–orbit coupling could lower the edge by anything from almost nothing to about 1.2 eV, and no value from this spectrum is corrected for that. If p, d or f levels of Pa form a band edge, spin–orbit coupling mixes them, which can brighten a weak or forbidden transition, though not one that parity forbids, and can shrink the spread between polarisations. r²SCAN misplaces the f levels of Pa, so the transitions from or to them are unreliable.", "The order of its spins splits polarisations that the given structure makes alike, so the spread of the onsets is unsure, and the birefringence may owe something to that order.", "HSE06 can hold up moments and open a false gap in a compound of a 4d or 5d metal that is really a metal, as many ruthenates and molybdates are.", "The remaining notes are on the crystal's structure and ground state.", "Against the structure on which the magnetic orders were first compared, the lowest one's relaxation shifts atoms by up to 0.07 Å.", "Without a U, the gap in r²SCAN of a compound with moments on an open d shell can be several times too narrow."]}, "run_times": {"this_property": ["HSE06 single point with band energies (20 atoms, 32 k-points, bands at 4 k-points, spin-polarised): 4.9 min on 16 vCPUs (Intel Xeon).", "r²SCAN single point with independent-particle optics, 2 runs (20 atoms, 300 k-points, spin-polarised): 60 s (1 k-point for the optics, 58 empty bands) and 16 min (96 empty bands, k·p interpolation between the k-points) on 16 vCPUs (Intel Xeon).", "Together these used 5.8 vCPU-hours."]}}